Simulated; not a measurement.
{"formula": "Ba3Pd2Zn9", "space_group": "Immm", "property": "orbital make-up of the electronic states", "method": {"name": "r²SCAN, with Löwdin's projections of the states", "program": "our DFT code", "known_error": "In our tests on 61 crystals, our DFT code and VASP agreed within 0.05 eV on a centre and 1 point on a share nine times in ten, but another choice of orbitals often changes a share by 10 to 60% of itself, and typically moves a centre by 0.1 eV, or by 0.3 for an early metal's d and 0.7 for a metal's p."}, "notes": ["Our DFT code projects the states on free atoms' orbitals, made orthogonal by Löwdin's method, and our own script averages over energy, so counts and shares are approximate.", "A shell's centre is the mean energy of the middle 80% of its filled states, over all its element's atoms, and its marks are the means around their 10% and 90% points. Its count includes its share of the bonds, so a formally empty shell has one too.", "In our tests against measurement (in arXiv:1505.05245 and arXiv:2007.11150), r²SCAN put the d states of Zn and Cd 1.6 to 3.2 eV too high.", "Energies are from the Fermi level, and states are counted down to −12 eV, or −17 for Ba 5p and Zn 3d. A shell may have gaps between its marks, so its centre is a mean and needn't be a level. Weight in a distant band can pull a mark far out, and the centre too.", "Densities of states are of both spins, and are converged to about 5%, except beside narrow peaks and in dips. Those at the Fermi level are averaged over about 0.1 eV, so beside a steep edge they take in its tail.", "The empty d shell of Ba is projected on for the shares, and not for the counts.", "The d shell of Ba is wide enough to take in part of the neighbours' states, so its weight at the Fermi level can be too high.", "These states are calculated without spin–orbit coupling, which would split Ba 5p."], "caution": "Some of these results are doubtful; see the notes after them.", "structure": {"cell": {"a": 4.405, "b": 9.837, "c": 14.469}, "sites": [["Ba", "2a", 0, 0, 0], ["Ba", "4i", 0, 0, 0.2841], ["Pd", "4h", 0, 0.1662, 0.5], ["Zn", "2d", 0.5, 0, 0.5], ["Zn", "8l", 0, 0.2931, 0.1025], ["Zn", "8l", 0, 0.3343, 0.361]], "relaxed_in": "r²SCAN", "starting_structure": "a calculated one from the Alexandria database"}, "values": {"filled_shells": {"Ba 5p": {"electrons_per_atom": 6.0, "centre_eV": -13.81, "lower_mark_eV": -14.1, "upper_mark_eV": -13.6}, "Pd 4d": {"electrons_per_atom": 9.6, "centre_eV": -3.05, "lower_mark_eV": -4.6, "upper_mark_eV": -2.0}, "Zn 3d": {"electrons_per_atom": 10.0, "centre_eV": -7.43, "lower_mark_eV": -7.8, "upper_mark_eV": -7.0}}, "states_at_the_fermi_level_per_eV_per_atom": 0.41, "mean_states_per_eV_per_atom_in_ranges_from_the_fermi_level": {"−1.5 to 0 eV": 0.41, "−0.3 to 0 eV": 0.47, "0 to 0.3 eV": 0.43, "0 to 1.5 eV": 0.52}, "shares_at_the_fermi_level_percent": {"Ba 5d": 34, "Pd 4d": 6, "Zn 3d": 1, "the rest": 59}, "states_at_the_fermi_level_per_eV_per_atom_of_its_element": {"Ba 5d": 0.66, "Pd 4d": 0.17, "Zn 3d": 0.006}}, "ground_state": {"method": "r²SCAN", "program": "our DFT code", "energy_above_hull_meV_per_atom": 85, "magnetic_order": "none"}, "notes_on_the_results": {"notes": ["Within 1.5 eV of the Fermi level the density of states, per eV and atom and averaged over about 0.1 eV, is highest (0.70) at +1.15 eV. Within 1.5 eV of the Fermi level it is lowest (0.33) at −1.40 eV.", "The rest of the states lies in shells that aren't named, such as most elements' outer s, or in no orbital, as between the atoms. At the Fermi level it is so large that the named shells are a poor description. Most metals' empty p shells aren't projected on, so their neighbours' counts and shares take in part of that weight."]}, "run_times": {"this_property": ["Our DFT code, r²SCAN single point with density of states, 2 runs (14 atoms, 9×9×9 k-mesh, 16×16×16 k-mesh for the density of states): 97 s to 1.8 min each on 16 vCPUs (AMD EPYC).", "Of these, the runs added for the analysis of the shells (methods run: r²SCAN) used 29 vCPU-minutes.", "Of these, the runs added for the analysis of the Fermi level (methods run: r²SCAN) used 26 vCPU-minutes.", "A calculation may also rest on runs that weren't added for it."]}}